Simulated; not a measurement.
{"formula": "La3Te4", "space_group": "I-43d", "property": "relaxed structure and ground state", "method": {"name": "HSEsol", "program": "dft", "in_general": "The crystal is relaxed with density functional theory in a plane-wave PAW code, using HSEsol, a hybrid of PBEsol with a quarter of exact exchange at short range, with spin. DFT starts from a learned potential's guess (PET-MAD or PET-OMat) where that lies near the starting structure, and from the starting structure too where the guess goes far. A few collinear magnetic orders are tried wherever a moment survives, and the relaxation keeps the starting symmetry unless such an order lowers it. All this is at 0 K, for perfectly ordered crystals, without zero-point energy, spin–orbit coupling, a Hubbard U or long-range dispersion forces. Here r²SCAN relaxes each crystal first and searches its magnetic orders. HSEsol then relaxes it again on a coarser k-mesh, and its energy is corrected to the usual mesh by the change that r²SCAN shows between the two. In HSE06, where we tested it, that leaves an error of about 2 meV per atom in an insulator, and up to 20 in a metal. Where both functionals give a crystal no moments and a gap of over 0.15 eV, and r²SCAN shows that the coarser mesh displaces its structure, that is corrected in the same way.", "caveats": ["HSEsol keeps HSE06's screening length, which HSE06's authors chose partly by its agreement with 13 solids' measured band gaps."]}, "notes": ["HSEsol began from r²SCAN's result, and ran on a coarser k-mesh. Its energy is corrected to the usual mesh by the change that r²SCAN shows between the two, which in a metal leaves it uncertain by 5 to 20 meV per atom."], "values": {"volume_Å3_per_atom": 31.12, "density_g_per_cm3": 7.07, "formation_energy_eV_per_atom": -1.855, "band_gap_eV": 0.0, "magnetic_order": "none"}, "structure": {"cell": {"a": 9.551}, "sites": [["La", "12a", 0.375, 0, 0.25], ["Te", "16c", 0.0766, 0.0766, 0.0766]], "relaxed_in": "HSEsol", "starting_structure": "a measured one from the Crystallography Open Database", "before_relaxation": {"space_group": "I-43d", "cell": {"a": 9.619}, "sites": [["La", "12a", 0.375, 0, 0.25], ["Te", "16c", 0.083, 0.083, 0.083]]}}, "measured": ["Measured at an unlisted temperature: a = 9.619 Å (Inorganic Materials (USSR) 1, 943, 1965; COD 1537887). The relaxed volume is 2.1% smaller. In the measured cell, the relaxed fractional coordinates put every atom within 0.11 Å of its measured place."], "notes_on_the_results": {"notes": ["Relaxed La₃Te₄: space group I-43d, 14 atoms in the primitive cell, 31.12 Å³ per atom, 7.07 g/cm³", "Neighbours: La has 8 Te (4 at 3.24 and 4 at 3.38 Å). Te has 6 La (3 at 3.24 and 3 at 3.38 Å).", "DFT ends in this structure both from the starting structure and from a learned potential's guess.", "Formation energy: −1.855 eV per atom, from double hcp La (space group P6_3/mmc) and trigonal Te (space group P3_121).", "Magnetism: no moments. No lower state with moments came from a search in r²SCAN. HSEsol wasn't started with opposed spins, with which it often opens a gap in a salt whose d levels are partly filled. So such a state may lie lower.", "r²SCAN had relaxed the crystal to 32.74 Å³ per atom.", "Band gap (HSEsol): none, so it is a metal."]}, "run_times": {"this_calculation": ["r²SCAN single point, 11 runs (14 atoms): from 9 s (3×3×3 k-mesh) to 26 s (6×6×6 k-mesh) on 4 vCPUs, summing to 3.0 min.", "r²SCAN single point, 4 runs (spin-polarised, light settings): from 22 s (14 atoms, 5×5×5 k-mesh) to 46 s (28 atoms, 54 k-points) on 16 vCPUs, summing to 2.2 min.", "r²SCAN relaxation (14 atoms, 5×5×5 k-mesh, 4 steps): 10 s on 16 vCPUs (AMD EPYC).", "r²SCAN relaxation (14 atoms, 32 k-points, 4 steps): 12 s on 4 vCPUs (AMD EPYC).", "r²SCAN+U single point, 11 runs (14 atoms): from 11 s (3×3×3 k-mesh, spin-polarised, light settings) to 32 s (128 k-points, spin-polarised, light settings) on 4 vCPUs, summing to 3.3 min.", "r²SCAN+U single point, 9 runs (spin-polarised): from 19 s (14 atoms, 5×5×5 k-mesh, light settings) to 3.6 min (28 atoms, 64 k-points, light settings) on 16 vCPUs, summing to 7.8 min.", "HSEsol relaxation (14 atoms, 3×3×3 k-mesh, 5 steps): 5.2 min on 16 vCPUs (Intel Xeon).", "Together these used 4.5 vCPU-hours."]}}